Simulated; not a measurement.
{"material": "amorphous Zr₃₉Ti₃₅Si₂₆ oxide", "nominal_atomic_percent": {"O": 66.67, "Si": 8.67, "Ti": 11.67, "Zr": 13.0}, "how_its_cells_were_made": "The learned potential PET-MAD-S 1.6 cooled 6 melts of about 100 atoms (starting temperature 3700 to 4300 K) at 82 to 96 K/ps, with its pressure corrected to DFT's, to 45% of their starting temperature, and then to 300 K in a few ps. VASP, in r²SCAN+rVV10 without spin, then relaxed each glass's atoms and volume at 0 K. Springs kept the hot anions from pairing. So fast a quench leaves more disorder than a real glass has, and the composition may really crystallise or unmix.", "cell": "Number 4 of 6. One cell's values scatter about the glass's.", "atoms_in_the_cell": {"O": 68, "Si": 9, "Ti": 12, "Zr": 13}, "structure": {"method": "A learned potential's quench, last relaxed in r²SCAN+rVV10 by our DFT code.", "cubic_cell_side_angstrom": 10.778, "positions_angstrom": {"O": [[4.0, 7.48, 6.48], [6.87, 2.84, 3.57], [4.59, 2.56, 9.93], [1.94, 7.36, 8.36], [6.86, 10.63, 4.26], [1.09, 8.61, 5.77], [0.7, 5.02, 7.84], [4.58, 9.93, 2.3], [8.63, 7.24, 10.26], [4.15, 1.25, 4.11], [4.42, 4.2, 5.45], [3.8, 5.15, 7.93], [6.6, 8.73, 0.37], [2.48, 7.06, 2.08], [8.84, 5.5, 8.24], [8.12, 3.59, 6.51], [8.16, 10.09, 9.65], [1.22, 9.44, 9.91], [9.14, 1.7, 4.97], [6.48, 4.22, 8.17], [1.74, 6.07, 5.6], [10.15, 2.17, 2.59], [3.27, 9.56, 8.25], [7.2, 6.42, 1.41], [6.32, 4.12, 0.29], [5.4, 9.92, 6.34], [3.78, 6.36, 4.2], [8.34, 10.29, 2.25], [7.8, 8.93, 6.07], [4.96, 2.36, 1.7], [0.28, 0.17, 6.69], [10.61, 0.75, 0.11], [8.23, 8.07, 3.36], [3.11, 0.6, 6.75], [9.13, 4.64, 0.66], [3.3, 9.13, 4.46], [5.19, 1.97, 7.48], [10.31, 4.02, 4.86], [10.12, 8.14, 8.22], [10.48, 2.66, 7.05], [5.03, 7.49, 2.09], [8.53, 5.44, 3.49], [7.06, 6.08, 6.29], [1.85, 2.49, 8.2], [7.28, 1.97, 9.44], [0.11, 7.46, 3.41], [10.37, 8.99, 1.1], [6.46, 0.39, 0.8], [3.44, 8.2, 10.47], [3.34, 4.69, 0.13], [2.1, 9.57, 1.96], [10.36, 3.52, 9.52], [5.49, 10.5, 9.29], [10.07, 9.96, 4.28], [0.45, 6.18, 10.55], [3.02, 3.68, 2.72], [5.67, 5.08, 3.08], [7.99, 2.44, 1.33], [2.09, 1.27, 2.14], [7.48, 0.73, 6.77], [6.11, 7.61, 4.27], [1.58, 0.24, 4.57], [2.74, 0.81, 10.45], [1.82, 2.75, 5.18], [1.11, 3.38, 0.95], [5.99, 6.52, 9.77], [9.61, 6.71, 5.61], [0.74, 5.01, 2.91]], "Si": [[0.54, 3.48, 8.21], [6.91, 10.3, 5.89], [0.48, 10.08, 5.36], [7.63, 5.0, 7.33], [7.06, 7.16, 0.01], [5.17, 6.57, 3.43], [6.7, 10.19, 10.3], [9.49, 3.0, 5.8], [2.45, 8.58, 9.22]], "Ti": [[9.67, 5.51, 9.96], [6.27, 2.22, 0.24], [1.6, 1.51, 6.48], [3.56, 5.6, 6.21], [3.56, 8.48, 1.46], [10.14, 5.74, 4.05], [6.88, 2.22, 7.7], [1.39, 10.74, 0.62], [9.73, 8.93, 2.79], [3.78, 9.21, 6.36], [7.83, 7.38, 5.2], [3.12, 0.04, 3.38]], "Zr": [[2.05, 7.49, 4.16], [3.2, 2.63, 0.8], [1.72, 5.43, 1.12], [0.41, 6.9, 7.15], [3.96, 0.85, 8.63], [1.13, 3.0, 3.35], [4.79, 3.15, 3.78], [9.96, 2.59, 0.58], [6.56, 9.26, 2.64], [8.24, 1.36, 3.23], [9.81, 9.04, 9.91], [4.94, 4.81, 9.53], [7.39, 4.51, 2.01]]}}, "density": {"method": "The volume that VASP's r²SCAN+rVV10 gave after the learned potential's quench.", "known_error": "It was 4% from the measured density (root mean square) in 45 oxide glasses and dense films.", "g_per_cm3": 4.11}, "thermal_conductivity": {"method": "Calculated by the harmonic theory of Allen and Feldman, in r²SCAN+rVV10 without spin, by our plane-wave PAW DFT code. That relaxed the cell's atoms again at its volume, to 0.003 eV/Å, and found its force constants by perturbation theory, at 500 eV and Γ. They were interpolated to 4×4×4 wavevectors, with the long-ranged forces of the Born charges. A mode's diffusivity sums its couplings to the others by the heat flux, and we gave that sum's delta function a Gaussian's standard deviation of 1.2 meV, which is four spacings of the lower half of the modes. The modes have Bose–Einstein statistics, and the structure is frozen at every temperature. Anharmonicity, the long free paths of sound waves, any electrons' heat and a film's interfaces are left out.", "known_error": "It usually reads low, and it failed its check on films. For about 55 bulk oxide glasses at room temperature, it gave a median 0.8 of the measured value, and 0.65 to 1.1 for eight in ten. About a quarter of those were measured as diffusivities, which we multiplied by our own heat capacities. For 19 oxide and nitride films the median was 0.8 too, but that range was 0.5 to 1.6, and it predicted the changes between one laboratory's films no better than assuming none. In–Zn and In–Ga–Zn oxides read 0.45 to 0.75, and no oxide of Hf or Zr could be checked. Other temperatures are nearly unchecked, and the cold values can be much lower still, as Si₃N₄'s was at 100 K.", "at_300_k_w_per_m_k": 0.957, "along_x_y_and_z_at_300_k_w_per_m_k": [0.955, 0.984, 0.932], "by_temperature_w_per_m_k": {"100 K": 0.455, "150 K": 0.646, "200 K": 0.785, "250 K": 0.884, "300 K": 0.957, "400 K": 1.05, "500 K": 1.11, "600 K": 1.14}}, "dielectric_response": {"method": "Perturbation theory in r²SCAN+rVV10 by our DFT code, on a shifted 2×2×2 mesh, with the ions' part from the harmonic modes at Γ. One soft mode can dominate that part in a cell.", "known_error": "These weren't themselves checked against measurements. In 356 oxide cells both constants were a median 2% above those of a method in VASP, whose static constant erred by about 25% against measured oxides. That one was 1.6 to 1.8 times too high for five of nine films with much La or Zr, and only 0.4 to 0.6 of the four highest measured constants, those of Nb₂O₅, SrTa₂O₆, LaLuO₃ and a bismuth borate.", "electronic_dielectric_constant": 4.19, "static_dielectric_constant": 18.7, "mean_born_charges_e": {"O": -2.34, "Si": 3.8, "Ti": 4.72, "Zr": 5.24}}, "run_times": ["r²SCAN+rVV10 relaxation, perturbation theory with a field and Allen–Feldman sums in our DFT code (102 atoms): 960 s on 16 vCPUs (AMD EPYC)."]}